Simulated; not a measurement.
{"formula": "RhSi3P2", "space_group": "P1", "property": "band gap", "method": {"name": "HSE06, without phonons or spin–orbit coupling, but for the values that name the coupling", "program": "dft"}, "notes": ["HSE06's band edges were sought on its k-mesh, at points where the ground state's bands lie at or near their edges, and where its own levels pointed to a narrower gap. So a place that symmetry doesn't fix is usually taken from those bands, and is only rough.", "Coordinates of k are in the reciprocal axes of the conventional cell."], "values": {"band_gap_eV": 0.98, "gap_type": "indirect", "valence_top_at": "near k = (0.35, −0.64, 0.24)", "conduction_bottom_at": "Γ", "least_direct_gap_eV": 1.57, "least_direct_gap_at": "near k = (0.55, −0.26, 0.28)", "band_gap_with_spin_orbit_eV": 0.97}, "structure": {"cell": {"a": 5.125, "b": 5.528, "c": 7.534, "alpha": 95.21, "beta": 93.19, "gamma": 109.65}, "sites": [["Rh", "1a", 0, 0, 0], ["Rh", "1a", 0.1243, 0.2476, 0.3936], ["Si", "1a", 0.1931, 0.7245, 0.8249], ["Si", "1a", 0.3357, 0.997, 0.2256], ["Si", "1a", 0.4802, 0.2779, 0.6365], ["Si", "1a", 0.6973, 0.6106, 0.083], ["Si", "1a", 0.778, 0.2464, 0.1697], ["Si", "1a", 0.8144, 0.8725, 0.4949], ["P", "1a", 0.3173, 0.3875, 0.8951], ["P", "1a", 0.4303, 0.6513, 0.3089], ["P", "1a", 0.6288, 0.9687, 0.7512], ["P", "1a", 0.9189, 0.523, 0.5692]], "relaxed_in": "r²SCAN", "starting_structure": "a calculated one from the Alexandria database"}, "ground_state": {"method": "r²SCAN", "program": "dft", "energy_above_hull_meV_per_atom": 75, "band_gap_eV": 0.6, "magnetic_order": "none"}, "notes_on_the_results": {"notes": ["The gap with spin–orbit coupling is HSE06's, less the 0.01 eV that the coupling takes from the gap in r²SCAN on this structure."], "on_the_method": {"known_error": "In our tests on 13 compounds of Ru, Rh or Os without moments, to which it gave under 2.3 eV, HSE06's gap was always wider than the measured one, by 0.35 eV on average."}}, "run_times": {"this_property": ["HSE06 single point with band energies (12 atoms, 80 k-points, bands at 12 k-points): 47 s on 16 vCPUs (AMD EPYC).", "r²SCAN+SOC single point with band energies (12 atoms, 80 k-points, with a search for the band edges over many further k-points): 52 s on 16 vCPUs (AMD EPYC).", "Together these used 26 vCPU-minutes.", "Of these, the runs added for a study of the band edges with spin–orbit coupling (methods run: r²SCAN+SOC) used 14 vCPU-minutes.", "A calculation may also rest on runs that weren't added for it."]}}